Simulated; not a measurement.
{"formula": "Ca2Ir4ZnGa3", "space_group": "P-4m2", "property": "Bader charges", "method": {"name": "r²SCAN, with Bader's analysis of the density", "program": "our DFT code", "known_error": "In our tests on over 100 crystals, our DFT code's and VASP's mean charges of an element differed by 0.01 e in the median, and by about 0.3 e at most, in perchlorates, where our DFT code's match a calculation with all the electrons."}, "notes": ["Sites are numbered by element in the order of the structure's list, and are given only where an element's atoms differ by 0.05 e or more.", "A Bader charge is not an oxidation state: in a salt it's usually smaller, and in an alloy it also counts how the atoms share the space.", "Our own script averages the atoms' charges, and gives any maximum of the density on a bond between two like atoms of a non-metal or metalloid to those atoms.", "Electrons between the atoms, as in an electride, count as an atom's unless the density has a maximum there.", "The values leave out spin–orbit coupling."], "values": {"mean_charges_e": {"Ca": 1.46, "Ir": -1.18, "Zn": 0.35, "Ga": 0.48}, "charges_of_unlike_sites_e": {"Ir1": -0.97, "Ir2": -0.97, "Ir3": -1.38}, "mean_basin_volumes_Å3": {"Ca": 13.2, "Ir": 24.8, "Zn": 13.5, "Ga": 13.8}}, "structure": {"cell": {"a": 4.207, "c": 10.197}, "sites": [["Ca", "2g", 0, 0.5, 0.2432], ["Ir", "1a", 0, 0, 0], ["Ir", "1b", 0.5, 0.5, 0], ["Ir", "2g", 0, 0.5, 0.6315], ["Zn", "1c", 0.5, 0.5, 0.5], ["Ga", "1d", 0, 0, 0.5], ["Ga", "2g", 0, 0.5, 0.8714]], "relaxed_in": "r²SCAN", "starting_structure": "a calculated one from the Alexandria database"}, "ground_state": {"method": "r²SCAN", "program": "our DFT code", "energy_above_hull_meV_per_atom": 24, "magnetic_order": "none"}, "run_times": {"this_property": ["Our DFT code, r²SCAN single point with Bader charges (10 atoms, 486 k-points): 44 s on 4 vCPUs (AMD EPYC)."]}}